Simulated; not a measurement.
{"film": "amorphous Ga₂O₃", "defect": "one added H", "method": "Plane-wave PAW DFT in VASP 6.6.1, with the potentials In_d, Ga_d_GW, Zn, O and H, at 450 eV, in a periodic amorphous cell of about 72 metal atoms, made self-consistent at the one k-point (¼, ¼, ¼). Each run begins with a rough one in PBEsol, which in a charged cell gives a BRMIX warning, as it starts from neutral atoms. Every run is a single point at a structure that r²SCAN relaxed in our DFT code, in a cell that a learned potential had quenched. A defect's structure is a minimum from a search about one site. It needn't be the lowest there, nor its charge the stable one. The cell has one defect for about 100 O, and a uniform background cancels any charge. Its O are matched to the perfect film's by the least movement, which also names any vacant site, and a distance from the defect is from the nearest of that site and its H. r²SCAN and LAK are meta-GGAs, and HSE06 is a screened hybrid. A shift is a core electron's binding energy, as XPS sees it, less its element's mean in the perfect cell. An initial-state shift has no hole, and is that of the depth of r²SCAN's 1s level, for the metals too. A shift with the hole comes from the cost in total energy of taking an electron from one atom's O 1s, In 3d, Ga 2p or Zn 2p shell and out of the cell, while the valence electrons relax, without spin, and the atoms and the other core electrons are held. That cost less the 1s level's depth is set against its mean over eight O, or two atoms of that metal, drawn at random from the perfect cell, and the difference is added to the initial-state shift. A defect's cell is aligned with the perfect one on the levels of the half of the atoms that lie furthest from the defect. The atoms described are any hydroxyl's O, the nearest metal to any H on metal and, where electrons are trapped, the nearby metal or pair of metals whose spheres gain most s electrons in r²SCAN. Beside an H, those must also match the metals that hold the electrons in our DFT code. If that leaves no O or no metal, the most changed one is added, which is that within 4 Å whose 1s level the defect moves most, up or down. In, Ga and Zn count as bonded to O within 2.65, 2.35 and 2.5 Å, and to H within 2.45, 2.2 and 2.25, and H to O within 1.3.", "film's_making": "The film is modelled by 8 cubic, periodic and stoichiometric cells of 180 atoms, with no surface and no hydrogen of their own. A learned potential cooled each from a melt, at 10 K/ps from 1,900 to 700 K, at no pressure. r²SCAN relaxed the cells to zero pressure, though a cube keeps a shear stress of about 1 GPa, and aged them: it put a vacancy (neutral, and +2) or a proton at each O, or a hydride beside each metal atom, relaxed, undid that and relaxed again, and kept any form that was over 0.04 eV lower with no O–O or metal–metal bond. A wider search can still find lower ones. A sputtered or ALD film isn't made so, and its structure may differ.", "known_errors": "An initial-state shift can have the wrong sign beside a defect: in our first 450 or so defects, r²SCAN's hole added 0.4 to 1.0 eV at a hydroxyl, and took 0.3 to 1.0 eV from a metal with trapped electrons, 0.2 ± 0.1 from a hydride's metal and 0.1 ± 0.2 from an O beside a vacancy. Beside a charged defect that was alone, with no free carriers, the shifts would be roughly 0.2 eV higher for each positive charge and lower for each negative one, which can be 100% of them, and that isn't added. The few drawn atoms leave the zero of the shifts with a hole unsure by about 0.04 eV, or 8% of a shift of 0.5 eV. In five defects' cells, a cutoff of 600 eV or four k-points moved r²SCAN's shifts by at most 0.01 eV, or 2% of their mean size. Between gases, such shifts were within about 5% of those of PySCF with all electrons, though each metal had only two or three gases. No larger cell was tried, and no second code has repeated a film.", "lab_check": "Against hydroxyls' measured O 1s shifts in eight crystalline hydroxides and oxyhydroxides, r²SCAN's were 14% (0.16 eV) off on average, mostly too small, which passes our bar of 25%. LAK's and HSE06's were 12% off. In amorphous InGaZnO₄, ZnGa₂O₄ and ZnAl₂O₄, seven separations of O 1s from a metal's line, less the same in that metal's own oxide, were 92% (0.23 eV) off in r²SCAN, which misses that bar, though the sources themselves scatter by 0.1 to 0.3 eV. The shifts of metal–metal bonds in GaSe and InSe had the right sign and were 33% too small, but are too few for a test. No shift at a vacancy or a hydride was checked.", "series": "XPS shifts: added H atoms in amorphous Ga₂O₃", "cell": {"name": "cell 7, site 131", "atoms_with_no_defect": "Ga72 O108", "side_Å": 12.8, "film's_density_g/cm³": 5.26}, "charge": "+1", "hydrogen_is": "a hydroxyl", "atoms_within_4_Å_of_the_defect_or_described_below,_by_their_numbers_in_this_cell,_xyz_in_Å": "H 180: 0.00 0.00 0.00; O 95: -0.41 0.52 0.74; O 112: 0.56 -1.22 -1.04; O 117: 1.42 1.34 -1.13; Ga 58: 0.42 -0.19 2.36; Ga 24: -2.18 -0.48 0.96; O 133: -2.13 0.11 -1.17; Ga 59: 0.88 2.22 0.55; Ga 39: -0.93 -0.84 -2.16; Ga 37: 0.16 -2.55 0.25; Ga 14: 2.30 -0.40 -1.36; O 101: 1.83 1.10 1.70; O 175: 1.05 -1.85 1.74; O 80: -1.62 -2.20 0.38; O 148: -1.34 -0.97 2.72; Ga 0: -2.63 1.85 -1.25; O 99: -0.42 2.74 2.07; O 152: -3.06 1.20 1.10; O 168: 3.34 -1.00 0.10; O 179: -1.70 3.18 -0.32; Ga 65: -2.15 2.77 1.45; Ga 44: 3.45 0.26 1.57; O 77: -0.25 -0.35 -3.78; O 131: -1.67 -2.48 -2.59", "atoms": [{"line": "O 1s of atom 95", "is": "a hydroxyl's O", "neighbours_(and_how_many_O_each_metal_has)": "Ga at 1.96 Å (5 O), Ga at 2.05 Å (6 O), Ga at 2.14 Å (5 O); H at 0.992 Å", "from_the_defect_Å": 0.99, "in_the_perfect_film": "Ga at 1.86 Å (5 O), Ga at 1.92 Å (6 O), Ga at 1.95 Å (5 O)", "moved_from_there_Å": 0.22, "initial-state_shift_in_r²SCAN_eV": 0.7, "of_which_the_change_from_the_perfect_film_eV": 1.65, "shift_with_the_hole_eV": {"r²SCAN": 1.1, "LAK": 1.2, "HSE06": 1.1}}, {"line": "Ga 2p of atom 58", "is": "the most changed metal within 4 Å", "neighbours": "O at 1.84, 1.88, 1.96, 1.96 and 2.02 Å; nearest metal Ga at 2.97 Å", "from_the_defect_Å": 2.41, "in_the_perfect_film": "O at 1.86, 1.87, 1.90, 1.98 and 2.05 Å; nearest metal Ga at 2.86 Å", "moved_from_there_Å": 0.05, "initial-state_shift_in_r²SCAN_eV": 0.0, "of_which_the_change_from_the_perfect_film_eV": 0.58, "shift_with_the_hole_eV": {"r²SCAN": 0.03, "LAK": 0.05, "HSE06": 0.03}}], "other_atoms_within_4_Å": {"columns": "the atom (and its neighbours), its distance from the defect in Å, its initial-state shift in r²SCAN, and the change in that from the perfect film, in eV", "rows": ["O 112 (Ga3) 1.70 0.25 0.45", "O 117 (Ga3) 2.26 0.05 0.17", "Ga 24 (6 O) 2.43 -0.21 0.39", "O 133 (Ga3) 2.43 -0.04 0.15", "Ga 59 (5 O) 2.45 0.36 0.49", "Ga 39 (4 O) 2.50 -0.08 0.17", "Ga 37 (4 O) 2.57 -0.01 0.28", "Ga 14 (5 O) 2.70 0.30 0.23", "O 101 (Ga3) 2.73 -0.21 0.40", "O 175 (Ga3) 2.75 0.04 0.21", "O 80 (Ga3) 2.76 -0.55 0.20", "O 148 (Ga3) 3.19 -0.41 0.41", "Ga 0 (4 O) 3.45 0.07 0.12", "O 99 (Ga3) 3.46 0.06 0.59", "O 152 (Ga3) 3.46 0.12 0.25", "O 168 (Ga3) 3.48 0.56 0.09", "O 179 (Ga3) 3.62 0.35 0.16", "Ga 65 (4 O) 3.80 -0.03 0.22", "Ga 44 (4 O) 3.80 0.14 0.16", "O 77 (Ga3) 3.81 -0.11 0.09", "O 131 (Ga3) 3.96 0.21 0.16"]}, "initial-state_shifts_in_r²SCAN_of_the_cell's_107_O_other_than_a_hydroxyl's": {"mean_change_from_the_perfect_film_of_the_13_within_4_Å_eV": 0.26, "greatest_eV": {"here": 0.94, "at_the_same_sites_in_the_perfect_film": 0.9}, "number_over_+0.8_eV": {"here": 5, "at_the_same_sites_in_the_perfect_film": 2}}, "rough_addition_to_the_shifts_beside_the_defect_if_it_were_alone,_with_no_background_or_free_carriers,_as_a_point_charge_in_the_film's_calculated_static_permittivity_eV": 0.23, "mean_seconds_for_one_hole_on_16_vCPUs,_with_the_last_two_starting_from_r²SCAN's_orbitals": {"the start in PBEsol": 317, "r²SCAN": 400, "LAK": 408, "HSE06": 3120}, "run_times": ["r²SCAN ground state, with core levels and field gradients, in VASP, 2 runs (180 to 181 atoms): 586 to 1,113 s each on 16 vCPUs (AMD EPYC).", "single points with a core hole in r²SCAN, then LAK, then HSE06, in VASP, 2 runs (181 atoms): 3,425 to 5,071 s each on 16 vCPUs (AMD EPYC).", "LAK ground state, with core levels and field gradients, in VASP (181 atoms): 714 s on 16 vCPUs (AMD EPYC).", "HSE06 ground state, with core levels and field gradients, in VASP (181 atoms): 2,829 s on 16 vCPUs (Intel Xeon)."]}